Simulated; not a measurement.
{"formula": "YCuSc4S8", "space_group": "R3m", "property": "dielectric response", "method": {"name": "r²SCAN perturbation theory, at 0 K", "program": "dft", "known_error": "In our tests against measurements, in r²SCAN, electronic permittivities over 5, in transition metals' compounds, were typically 16% too high (12 crystals), and static ones under 20 in those compounds were 13% off (10, mostly measured at room temperature)."}, "notes": ["In our tests on crystals that have gaps under 1.5 eV and no Pb or Bi, the electronic permittivity was up to 40% off.", "Our six compounds of Cu had electronic permittivities 15 to 38% too high.", "The indices and the reflectance, at normal incidence, hold well below the gap and above the vibrations, and the polarisability is by Clausius and Mossotti's relation. A single permittivity is a mean over directions, and the single index and the reflectance follow from the mean electronic permittivity. The principal indices are listed lowest first, and the birefringence is their spread.", "Tensors have x along a and y in the plane of a and b, and a Born tensor is that of the atom at its site's listed position, with a row for each direction of the field. An element's sites are numbered in the structure's order.", "The listed frequencies are harmonic, at Γ and transverse, with each degenerate set given once. Stability away from Γ wasn't calculated.", "The static permittivity is for a cell that keeps its shape, so it leaves out any part from a piezoelectric strain.", "The remaining notes are on the crystal's structure and ground state.", "r²SCAN puts Cu's and Ag's filled d levels too high, so such a compound's gap is typically 0.6 to 1.1 eV too narrow, and can close."], "caution": "Some of these results are doubtful; see the notes after them.", "structure": {"cell": {"a": 7.514, "c": 18.764}, "sites": [["Y", "3a", 0, 0, 0], ["Cu", "3a", 0, 0, 0.3724], ["Sc", "3a", 0, 0, 0.6245], ["Sc", "9b", 0.1744, 0.8256, 0.8285], ["S", "3a", 0, 0, 0.243], ["S", "3a", 0, 0, 0.7562], ["S", "9b", 0.1652, 0.8348, 0.0855], ["S", "9b", 0.1726, 0.8274, 0.5735]], "relaxed_in": "r²SCAN", "starting_structure": "a calculated one from the Alexandria database"}, "values": {"static_permittivity": 14.4, "electronic_permittivity": 7.07, "ionic_permittivity": 7.31, "refractive_index": 2.66, "principal_refractive_indices": [2.648, 2.664, 2.664], "birefringence": 0.015, "reflectance_below_the_gap": 0.206, "electronic_polarisability_Å3_per_formula_unit": 48.9, "static_permittivity_tensor": [[14.6, 0, 0], [0, 14.6, 0], [0, 0, 13.9]], "electronic_permittivity_tensor": [[7.1, 0, 0], [0, 7.1, 0], [0, 0, 7.01]], "born_charges_e": [{"site": "Y", "mean": 3.75, "tensor": [[3.23, 0, 0], [0, 3.23, 0], [0, 0, 4.78]]}, {"site": "Cu", "mean": 0.99, "tensor": [[0.93, 0, 0], [0, 0.93, 0], [0, 0, 1.13]]}, {"site": "Sc1", "mean": 3.64, "tensor": [[3.55, 0, 0], [0, 3.55, 0], [0, 0, 3.81]]}, {"site": "Sc2", "mean": 3.67, "tensor": [[4.08, -0.27, -0.26], [-0.27, 3.76, 0.15], [-0.23, 0.13, 3.18]]}, {"site": "S1", "mean": -2.29, "tensor": [[-2.34, 0, 0], [0, -2.34, 0], [0, 0, -2.19]]}, {"site": "S2", "mean": -2.6, "tensor": [[-2.21, 0, 0], [0, -2.21, 0], [0, 0, -3.37]]}, {"site": "S3", "mean": -2.29, "tensor": [[-2.19, -0.16, 0.13], [-0.16, -2.38, -0.08], [-0.02, 0.01, -2.3]]}, {"site": "S4", "mean": -2.55, "tensor": [[-2.93, 0.42, 0.47], [0.42, -2.45, -0.27], [0.46, -0.27, -2.26]]}], "infrared_active_frequencies_cm-1": [80, 83, 104, 124, 132, 148, 197, 202, 207, 222, 227, 229, 238, 261, 274, 277, 286, 326, 327, 339, 346, 350, 373], "permittivity_that_each_adds": [0.02, 0.14, 0.14, 0.05, 0.04, 0.05, 0.01, 0.11, 0.25, 1.03, 1.23, 1.54, 0.78, 0.0, 0.03, 0.03, 0.08, 0.69, 0.47, 0.14, 0.45, 0.01, 0.03], "other_optical_frequencies_cm-1": [97, 194, 233], "highest_polar_longitudinal_frequency_cm-1": 398}, "ground_state": {"method": "r²SCAN", "program": "dft", "energy_above_hull_meV_per_atom": 65, "magnetic_order": "none"}, "notes_on_the_results": {"notes": ["The k-mesh may be coarse for the vibrations. It wasn't refined further, since a small error in their forces would change the static permittivity by under 4%.", "The least direct gap is only 1.25 eV in r²SCAN, whose gaps are usually too narrow, so the electronic permittivity and the figures that grow with it may be too large. In our tests r²SCAN's ε∞ was 7% above measurement in GaAs, but 29% in Cu₂O, whose band edge has d states.", "Of the 7.31 that the ions add to the mean permittivity, 1.54 comes from the vibration at 229 cm⁻¹ (kinetic energy 53% S and 42% Sc), 1.23 from that at 227 cm⁻¹ (64% S and 28% Y) and 1.03 from that at 222 cm⁻¹ (75% S and 18% Sc). The lowest vibration that adds 0.1 or more is at 83 cm⁻¹ (84% Cu), and adds 0.14. The polar vibrations' mean frequency, weighted by what each adds and taken over inverse squares, is 217 cm⁻¹.", "The lowest optical vibration's kinetic energy is 43% Y, 29% S and 25% Sc, and the highest one's 88% S and 11% Sc."]}, "run_times": {"this_property": ["r²SCAN DFPT Γ-point phonons, permittivity and Born charges with their ground state (14 atoms, 4×4×4 k-mesh, further k-points of its own for the field's response): 87 s on 16 vCPUs (Intel Xeon)."]}}